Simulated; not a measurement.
{"formula": "MgMnPdAu", "space_group": "F-43m", "property": "relaxed structure and formation energy", "method": {"name": "r²SCAN", "program": "dft", "known_error": "On magnetic metals in our tests, it missed measured formation enthalpies by 0.08 eV per atom and volumes by 2% on average. Its competing phases and elements may have used any of our builds. Put on one zero, their energies agreed within 0.13 meV per atom in nine of ten, but about one magnetic run in fifty ended in another state."}, "notes": ["A learned potential took the relaxation's first steps, and DFT finished it. No distortion of lower symmetry was looked for, except any that an order of spins or orbitals brings, so the crystal may be unstable against one.", "The values with spin–orbit coupling rest on a further run, with no atom moved and the spins started along c. All the others leave it out.", "The hull is built from a list of measured and predicted phases of these elements, in the same method. Most of those were relaxed by a learned potential and then loosely by DFT, which in a few left the potential's cell as it was.", "In our tests the cohesive energies of 22 transition metals missed by 0.4 eV per atom on average, and a compound carries its elements' errors in proportion.", "The states at the Fermi level are averaged over about 0.1 eV.", "Our list of phases has no other structure of this formula, so none was compared.", "r²SCAN can give a metal moments that are too large, or that the real one lacks, and can choose the wrong order."], "caution": "Some of these results are doubtful; see the notes after them.", "values": {"formation_energy_eV_per_atom": -0.528, "energy_above_hull_meV_per_atom": 49, "cohesive_energy_eV_per_atom": 3.64, "band_gap_eV": 0.0, "states_at_fermi_level_per_eV_per_atom": 0.28, "unenhanced_sommerfeld_coefficient_mJ_per_K2_per_mol_of_atoms": 0.66, "density_g_per_cm3": 9.86, "volume_Å3_per_atom": 16.12, "magnetic_order": "antiferromagnetic", "kind_of_order_is_decided_in_this_method": true, "net_moment_μB_per_formula_unit": 0.0, "formation_energy_with_spin_orbit_eV_per_atom": -0.537, "band_gap_with_spin_orbit_eV": 0.0, "states_at_fermi_level_with_spin_orbit_per_eV_per_atom": 0.29, "dimensions_of_bonding": 3, "is_polar": false, "nearest_neighbours_Å": {"Mg–Au": 2.76, "Mg–Pd": 2.76, "Mn–Pd": 2.76}, "neighbours": {"Mg": "4 Pd at 2.76 Å, 4 Au at 2.76 Å and 6 Mn at 3.18 Å", "Mn": "4 Pd at 2.76 Å, 4 Au at 2.76 Å and 6 Mg at 3.18 Å", "Pd": "4 Mn at 2.76 Å, 4 Mg at 2.76 Å and 6 Au at 3.18 Å", "Au": "4 Mg at 2.76 Å, 4 Mn at 2.76 Å and 6 Pd at 3.18 Å"}, "lowest_mixture_of_other_formulas": [{"formula": "MgAu", "space_group": "Pm-3m", "share_of_atoms": 0.5, "formation_energy_eV_per_atom": -0.61, "structure_is_from": "the Materials Project"}, {"formula": "MnPd", "space_group": "P4/mmm", "share_of_atoms": 0.5, "formation_energy_eV_per_atom": -0.544, "structure_is_from": "the Materials Project"}], "energy_above_that_mixture_meV_per_atom": 49}, "structure": {"cell": {"a": 6.365}, "sites": [["Mg", "4a", 0, 0, 0], ["Mn", "4b", 0.5, 0.5, 0.5], ["Pd", "4c", 0.25, 0.25, 0.25], ["Au", "4d", 0.75, 0.75, 0.75]], "relaxed_in": "r²SCAN", "before_relaxation": {"source": "a calculated one from the Alexandria database", "space_group": "F-43m", "cell": {"a": 6.396}, "sites": [["Mg", "4a", 0, 0, 0], ["Mn", "4b", 0.5, 0.5, 0.5], ["Pd", "4c", 0.25, 0.25, 0.25], ["Au", "4d", 0.75, 0.75, 0.75]]}}, "notes_on_the_results": {"notes": ["The formation energy is relative to hcp Mg, antiferromagnetic δ-Mn (lower in r²SCAN than its usual form), fcc Pd (ferromagnetic in r²SCAN, unlike the real metal; the moments lower that metal by about 10 meV per Pd atom) and fcc Au.", "A non-collinear magnetic order, of which none was calculated, is likely to be lower.", "In its magnetic order, a distortion strains the crystal by up to 1.4%, which is averaged out in the structure that is given.", "Its electrons could fill whole bands, but these overlap the next by at least 1.89 eV."]}, "run_times": {"relaxation_and_ground_state": ["The learned potential PET-OMat, first guess at the structure, which DFT may not use (4 atoms): 10 s on 4 vCPUs (AMD EPYC).", "r²SCAN single point, 5 runs (spin-polarised): from 7 s (4 atoms, 5×5×5 k-mesh) to 22 s (8 atoms, 432 k-points, light settings) on 4 vCPUs, summing to 63 s.", "r²SCAN single point, 4 runs (spin-polarised): from 11 s (16 atoms, 216 k-points, light settings) to 44 s (16 atoms, 864 k-points) on 16 vCPUs (AMD EPYC), summing to 90 s.", "r²SCAN relaxation (4 atoms, 9×9×9 k-mesh, spin-polarised, 4 steps): 12 s on 4 vCPUs (Intel Xeon).", "r²SCAN relaxation, 3 runs (spin-polarised, 4 steps): from 15 s (4 atoms, 15×15×15 k-mesh) to 80 s (16 atoms, 864 k-points) on 16 vCPUs (AMD EPYC), summing to 2.1 min.", "r²SCAN single point (8 atoms, 864 k-points, spin-polarised): 38 s on 16 vCPUs (AMD EPYC).", "r²SCAN relaxation (8 atoms, 864 k-points, spin-polarised, 5 steps): 2.0 min on 16 vCPUs (AMD EPYC).", "r²SCAN single point with band energies (16 atoms, 864 k-points, bands at 90 k-points, spin-polarised): 41 s on 16 vCPUs (AMD EPYC).", "r²SCAN single point with density of states (16 atoms, 75 k-points, 600-point k-mesh for the density of states, spin-polarised): 23 s on 16 vCPUs (AMD EPYC).", "r²SCAN+SOC single point with density of states (16 atoms, 75 k-points, 600-point k-mesh for the density of states): 47 s on 16 vCPUs (AMD EPYC).", "Together these used 2.3 vCPU-hours."]}}